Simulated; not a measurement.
{"formula": "Li2ScIO6", "space_group": "R3", "property": "point defect", "of": {"defect": "Sc vacancy"}, "method": {"name": "HSE06 supercell at one k-point, with the atoms held where r²SCAN left them after a search in PBEsol, and corrected for its size", "program": "VASP 6.6.1, with our DFT code for the band gap and the permittivities, and pydefect 0.10.1 for the correction", "known_error": "This sort of defect wasn't checked systematically, but donors' levels deeper than 0.1 eV were 0.3 eV from measured ones on average, and anion vacancies' 0.5 eV; it binds localised holes less deeply than our study in r²SCAN, by up to 2 eV in the widest gaps."}, "notes": ["Charges from +3 to −3 were calculated, in a supercell of 80 atoms whose images lie 10.2 Å apart. There, at one mean-value k-point, away from Γ, VASP relaxed 45 defect structures with PBEsol, and then, with r²SCAN, the best at each charge that the defect held. A relaxation stops, often at its first step in the second functional, once it is predicted to gain under 4 meV more in the first or 8 meV in the second, and that gain is counted. One that runs out of steps may have up to 50 meV left. The size correction (after Kumagai and Oba) uses a static permittivity of 13.2 to 19.9 by axis.", "VASP then ran HSE06 on seven of the defect's structures and on the perfect cell, with the atoms held. Those are the states that were stable in r²SCAN or might become so, and the hybrid hasn't tested any other charge. The valence-band top is the perfect cell's highest level, moved by r²SCAN's step from its k-point to the true top, and the gap of 4.7 eV is HSE06's by our DFT code. These values leave out spin–orbit coupling, which hardly changes the ground state's gap.", "At a charge of −1 or above, the vacancy's holes can bond the anions around it in many ways. So further starting structures brought those anions together, or moved one towards the empty site. The most promising new structures, if any, were also relaxed in r²SCAN, and count where it finds them clearly lower. A still lower one isn't ruled out.", "Only the nearest neighbours are listed, so longer bonds may be left out.", "The remaining notes are on the crystal's structure and ground state.", "The gap in r²SCAN is typically 20 to 30% too narrow, by our tests."], "caution": "Some of these results are doubtful; see the notes after them.", "values": {"host_band_gap_eV": 4.67, "stable_charges": [3, 2, 1, 0, -3], "transition_levels": [{"charges": "+3/+2", "above_valence_band_eV": null, "below_conduction_band_eV": null}, {"charges": "+2/+1", "above_valence_band_eV": null, "below_conduction_band_eV": null}, {"charges": "+1/0", "above_valence_band_eV": null, "below_conduction_band_eV": null}, {"charges": "0/-3", "above_valence_band_eV": 1.58, "below_conduction_band_eV": 3.09}]}, "structure": {"cell": {"a": 5.124, "c": 13.735}, "sites": [["Li", "3a", 0, 0, 0], ["Li", "3a", 0, 0, 0.4889], ["Sc", "3a", 0, 0, 0.2123], ["I", "3a", 0, 0, 0.706], ["O", "9b", 0.0116, 0.3794, 0.4465], ["O", "9b", 0.0502, 0.6836, 0.2892]], "relaxed_in": "r²SCAN", "starting_structure": "a calculated one from the Alexandria database"}, "ground_state": {"method": "r²SCAN", "program": "our DFT code", "energy_above_hull_meV_per_atom": 0, "magnetic_order": "none"}, "notes_on_the_results": {"notes": ["A hybrid can put a charge's structures and spins in another order than r²SCAN does, and tends to favour bonds between anions. So any other one that r²SCAN had relaxed was to be repeated too, if by r²SCAN's differences of energy it would come within 0.2 eV of being stable in HSE06, or within 0.8 eV where it has more such bonds than r²SCAN's choice. That added three runs, at a charge of +1 and 0. For the charge of +1, another structure lies 0.11 eV below the first one that HSE06 ran, and takes its place. r²SCAN had put it 0.12 eV above its own choice.", "As the Fermi level rises through the gap, the defect's charge goes from +3 to +2, then +1, then 0, then −3. (0/−3) lies 1.58 eV above the valence-band top and 3.09 eV below the conduction-band bottom. It takes more than one electron at once (negative U), and there the charge −1 lies 1.15 eV higher and −2 lies 0.40 eV higher.", "At a charge of −3, one Li atom nearby moves 1.6 Å towards the site, and then has 6 O at 2.02 to 2.20 Å, while 3 other Li atoms move 1.1 Å towards the site. At a charge of 0, with one unpaired electron and 92% of the atoms' spin on two O, one Li atom nearby moves 1.8 Å towards the site, and then has 6 O at 1.97 to 2.27 Å, while 3 other Li atoms move 1.0 to 1.3 Å, and two O have formed a bond of 1.31 Å. At a charge of +1, one O atom nearby moves 1.7 Å, and then has 2 O at 1.41 to 1.51 Å. At a charge of +2, with one unpaired electron and 85% of the atoms' spin on two O, one O atom nearby moves 1.9 Å, into the empty site, and then has 2 O at 1.32 to 1.40 Å. At a charge of +3, one O atom nearby moves 2.2 Å, into the empty site, and then has 2 O at 1.38 to 1.43 Å, while one other O atom moves 1.4 Å, and 4 atoms have between them formed 3 O–O bonds of 1.38 to 1.52 Å.", "At a charge of +1, HSE06 leaves a force of 1.3 eV/Å, net of any in the perfect cell, on an atom, so that state might gain up to some tenths of an eV by relaxing. With self-interaction taken out, the study in r²SCAN traps a hole 1.78 eV from the valence-band top, at a charge of −2. Methods can differ by half an eV or more on such a carrier, even on one structure.", "Where this defect's charge is +3, +2, +1, −1 or −2, an atom has left its site, or a carrier lies some way off, so the defect has no clear centre. The size correction's point charge is then put at whichever of several places, among the defect's parts, makes the correction largest. One point charge describes so extended a defect only roughly, so those energies and their levels are less sure.", "The charge +2 is stable by only 0.07 eV, which is within this method's error, so it may not be stable at all. In the study in r²SCAN, the last hole at a charge of +3 is bound hardly more deeply, if at all, than one that traps itself in the perfect crystal, which gains 0.80 eV with its self-interaction avoided. So it may belong or pass to the host, and that charge may not be stable. HSE06 often makes so wide a gap too narrow, by a few tenths of an eV or, in the widest, by over 2 eV, so levels may lie further from one edge or both than is given, and one just inside the true gap may be missed.", "At one or more charges, the potentials at the distant atoms, on which the correction for the supercell's size is aligned, disagree among themselves. So that correction is unusually uncertain there, and the values that it's likeliest to spoil aren't given."]}, "run_times": {"this_property": ["Our DFT code, r²SCAN single point (10 atoms, 98 k-points): 10 s on 4 vCPUs (Intel Xeon).", "Our DFT code, HSE06 single point with band energies (10 atoms, 4×4×4 k-mesh, bands at 1 k-point): 15 s on 16 vCPUs (Intel Xeon).", "Our DFT code, r²SCAN single point with band energies (10 atoms, 6×6×6 k-mesh, bands at 4 k-points): 16 s on 4 vCPUs (Intel Xeon).", "Our DFT code, r²SCAN DFPT Γ-point phonons, permittivity and Born charges with their ground state (10 atoms, 98 k-points, further k-points of its own for the field's response): 22 s on 16 vCPUs (Intel Xeon).", "pydefect, finite-size charge corrections, 64 runs: 2 to 4 s each on 4 vCPUs (AMD EPYC), summing to 2.5 min.", "Its runs, timed or not, include those on the perfect crystal, and the semilocal search for the defect's structures."]}}